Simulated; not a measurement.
{"formula": "TlAuZrSe3", "space_group": "P2_1/m", "property": "Bader charges", "method": {"name": "r²SCAN+rVV10, with Bader's analysis of the density", "program": "our DFT code", "known_error": "In our tests on over 100 crystals, our DFT code's and VASP's mean charges of an element differed by 0.01 e in the median, and by about 0.3 e at most, in perchlorates, where our DFT code's match a calculation with all the electrons."}, "notes": ["Sites are numbered by element in the order of the structure's list, and are given only where an element's atoms differ by 0.05 e or more.", "A Bader charge is not an oxidation state: in a salt it's usually smaller, and in an alloy it also counts how the atoms share the space.", "Our own script averages the atoms' charges, and gives any maximum of the density on a bond between two like atoms of a non-metal or metalloid to those atoms.", "The values leave out spin–orbit coupling.", "The remaining notes are on the crystal's structure and ground state.", "Without spin–orbit coupling, a narrow gap in r²SCAN+rVV10 of a compound of Sb, Te, Hg or Tl can be too wide as well as too narrow."], "structure": {"cell": {"a": 8.151, "b": 3.894, "c": 10.046, "beta": 110.35}, "sites": [["Tl", "2e", 0.2365, 0.25, 0.2052], ["Au", "2e", 0.436, 0.25, 0.8879], ["Zr", "2e", 0.8027, 0.25, 0.3347], ["Se", "2e", 0.4117, 0.25, 0.6292], ["Se", "2e", 0.778, 0.25, 0.0646], ["Se", "2e", 0.9488, 0.25, 0.6285]], "relaxed_in": "r²SCAN+rVV10", "starting_structure": "a calculated one from the Alexandria database"}, "values": {"mean_charges_e": {"Tl": 0.61, "Au": -0.14, "Zr": 2.01, "Se": -0.83}, "charges_of_unlike_sites_e": {"Se1": -0.78, "Se2": -0.63, "Se3": -1.07}, "mean_basin_volumes_Å3": {"Tl": 28.8, "Au": 21.2, "Zr": 13.3, "Se": 28.7}}, "ground_state": {"method": "r²SCAN+rVV10", "program": "our DFT code", "energy_above_hull_meV_per_atom": 34, "magnetic_order": "none"}, "run_times": {"this_property": ["Our DFT code, r²SCAN+rVV10 single point with Bader charges (12 atoms, 140 k-points): 22 s on 16 vCPUs (Intel Xeon)."]}}